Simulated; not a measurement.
{"material": "monolayer arsenene on TaC(100)", "family": "contacts to monolayer semiconductors", "design": {"channel": "arsenene", "contact": "TaC", "face": null}, "system": "monolayer arsenene on TaC(100)", "channel": "arsenene", "contact": "TaC", "contact_structure": "rock salt", "contact_face": "(100)", "method": "One unstrained sheet on a slab of the contact, relaxed in r²SCAN+rVV10 by our DFT code, with 0.1 eV of Gaussian smearing, from a structure that the learned potential PET-MAD had chosen and relaxed. The Fermi level and the electrostatic potential are from r²SCAN+rVV10 single points in our DFT code. The work of separation is from r²SCAN+rVV10 single points on the whole and its two parts, in our DFT code. The free sheet's HSE06 band edges, from our DFT code, with corrections for spin–orbit coupling and the k-mesh from r²SCAN+rVV10 in VASP 6.6.1 (our patched build), are placed by the electrostatic potential at the sheet's innermost atoms. The values are the cells' weighted mean. The sheet can shift the work function even of this contact's underside, so that is taken from a single point on each bare slab, with the contact's atoms left in place, in r²SCAN+rVV10 in our DFT code. The change in the vacuum level is counted from that bare underside too, so it includes any change that the sheet makes by moving the contact's top atoms.", "check_against_measurements": {"summary": "Against published spectra of 18 monolayers on clean conductors (such as those of Bruix et al.), hole barriers were 0.20 eV off (root mean square, and 0.64 at worst), and the change from one channel to another 0.13 eV off, while three monolayer transistors' electron barriers (Xing et al. and Liu et al.) were 0.16 to 0.63 eV under the calculated ones. The change from one contact to another is much less sure: in those spectra it was 0.23 eV off, no better than predicting no change (0.20), and in devices, mostly of thicker flakes that were calculated as one sheet, it was 0.34 eV off against 0.42, a gain that rests on one laboratory's series, with only 5 of 14 large calculated changes measured at half their size or more. One more measured contact gave no result, as its relaxation didn't settle. A later comparison, with one spectrum each of MoSSe, WSSe, PtTe₂, phosphorene, arsenene and PbI₂ (such as that of Sakano et al.), was worse: their hole barriers were 0.38 eV off (0.73 for phosphorene), and a change of channel 0.41 eV, against 0.73 for predicting none. Beyond those, only the dichalcogenides of Mo and W, PtSe₂, InSe and GaSe were compared. The other properties, the metallic compounds and most of the other contacts weren't.", "properties": {"electron barrier": {"bar": "missed, with an error of 0.23 eV in a change of contact in spectra, against 0.20 for predicting no change, though it met the bar in devices and, over all the spectra, for a change of channel", "least_change_taken_as_resolved": "0.45 eV"}, "hole barrier": {"bar": "missed, with an error of 0.23 eV in a change of contact in spectra, against 0.20 for predicting no change, though it met the bar in devices and, over all the spectra, for a change of channel", "least_change_taken_as_resolved": "0.45 eV"}}, "failed": {"a barrier's change between two contacts, against spectra": "an error in a change of 0.23 eV, against a bar of 0.40 and 0.20 for predicting no change, though it beat that against devices"}}, "limits": "This is an ideal, clean and static contact to an undoped sheet, unlike a metal that is evaporated straight onto one. The free sheet's edges are moved rigidly, which leaves out the contact's screening of the gap and the mixing of their states. Barriers read from transistors can be far lower. Only pure Fe, Co and Ni have spin, and no charge density wave is looked for, though a contact's free top layer can relax into one. A thin slab's work function and the change in its vacuum level swing with its thickness, and the sheet can settle differently on each slab. Here the two slabs' changes are 0.13 eV apart (3.5% of the work function).", "caution": "Some of these results are doubtful; see the notes after them.", "definitions": "The electron barrier is the sheet's conduction edge less the Fermi level, and the hole barrier the Fermi level less its valence edge. The spacing is between the two facing planes of atoms. The work of separation parts the two without letting either relax.", "free_sheet": {"structure": "buckled honeycomb", "lattice_A": [3.559, 3.559], "ionisation_energy_eV": 5.683, "electron_affinity_eV": 3.578}, "values": {"electron_barrier_eV": 0.286, "hole_barrier_eV": 1.818, "work_function_of_slab_underside_eV": 3.575, "vacuum_level_change_on_adding_sheet_eV": 0.339, "rigid_work_of_separation_J_per_m2": 0.968, "spacing_between_outer_planes_A": 2.763}, "cells": [{"contact_thickness": "4 planes", "contact_strains": [0.0172, -0.0212], "area_A2": 98.75, "weight": 0.5, "values": {"electron_barrier_eV": 0.301, "hole_barrier_eV": 1.804, "work_function_of_slab_underside_eV": 3.53, "vacuum_level_change_on_adding_sheet_eV": 0.402, "rigid_work_of_separation_J_per_m2": 0.913, "spacing_between_outer_planes_A": 2.794}, "largest_force_eV_per_A": 0.039, "structure_from_learned_potential": {"cell_A": [[0.0, 6.165, 0.0], [-16.017, -3.083, 0.0], [0.0, 0.0, 24.905]], "symbols": ["As", "As", "As", "As", "As", "As", "As", "As", "As", "As", "As", "As", "As", "As", "As", "As", "As", "As", "Ta", "Ta", "Ta", "Ta", "Ta", "Ta", "Ta", "Ta", "Ta", "Ta", "C", "C", "C", "C", "C", "C", "C", "C", "C", "C", "Ta", "Ta", "Ta", "Ta", "Ta", "Ta", "Ta", "Ta", "Ta", "Ta", "C", "C", "C", "C", "C", "C", "C", "C", "C", "C", "Ta", "Ta", "Ta", "Ta", "Ta", "Ta", "Ta", "Ta", "Ta", "Ta", "C", "C", "C", "C", "C", "C", "C", "C", "C", "C", "Ta", "Ta", "Ta", "Ta", "Ta", "Ta", "Ta", "Ta", "Ta", "Ta", "C", "C", "C", "C", "C", "C", "C", "C", "C", "C"], "positions_A": [[-29.683, 3.14, 16.527], [-27.961, 4.202, 17.905], [-26.212, 3.143, 16.521], [-24.484, 4.191, 17.888], [-28.251, 6.223, 16.523], [-26.502, 7.287, 17.903], [-22.748, 3.133, 16.504], [-20.992, 4.154, 17.854], [-24.776, 6.225, 16.526], [-22.973, 7.282, 17.895], [-19.221, 3.185, 16.436], [-17.454, 4.158, 17.853], [-21.286, 6.187, 16.449], [-19.217, 7.175, 17.554], [-15.695, 3.131, 16.507], [-13.962, 4.191, 17.891], [-17.149, 6.186, 16.446], [-15.473, 7.278, 17.896], [0.038, -0.003, 13.691], [-3.203, 0.009, 13.688], [-6.444, -0.002, 13.691], [-9.66, -0.001, 13.691], [-12.875, -0.003, 13.682], [-0.064, 3.075, 13.676], [-3.203, 3.083, 13.614], [-6.342, 3.075, 13.677], [-9.548, 3.079, 13.683], [-12.764, 3.08, 13.692], [-14.423, -1.544, 13.835], [-1.611, 1.536, 13.816], [-4.796, 1.536, 13.815], [-8.001, 1.539, 13.835], [-11.216, 1.538, 13.838], [-14.43, 1.537, 13.831], [-1.615, 4.626, 13.817], [-4.792, 4.626, 13.816], [-7.994, -1.546, 13.831], [-11.209, -1.544, 13.839], [-14.416, 1.541, 11.493], [-1.602, 4.624, 11.493], [-4.805, 4.624, 11.493], [-8.009, -1.541, 11.493], [-11.212, -1.541, 11.493], [-14.416, -1.541, 11.493], [-1.602, 1.541, 11.493], [-4.805, 1.541, 11.493], [-8.009, 1.541, 11.493], [-11.212, 1.541, 11.493], [-12.814, 3.082, 11.583], [0.0, 0.0, 11.583], [-3.204, 0.0, 11.583], [-6.407, 0.0, 11.583], [-9.61, 0.0, 11.583], [-12.814, 0.0, 11.583], [0.0, 3.082, 11.583], [-3.204, 3.082, 11.583], [-6.407, 3.082, 11.583], [-9.61, 3.082, 11.583], [-12.814, 0.0, 9.382], [0.0, 3.082, 9.382], [-3.204, 3.082, 9.382], [-6.407, 3.082, 9.382], [-9.61, 3.082, 9.382], [-12.814, 3.082, 9.382], [0.0, 0.0, 9.382], [-3.204, 0.0, 9.382], [-6.407, 0.0, 9.382], [-9.61, 0.0, 9.382], [-11.212, 1.541, 9.264], [-14.416, 1.541, 9.264], [-1.602, 4.624, 9.264], [-4.805, 4.624, 9.264], [-8.009, -1.541, 9.264], [-11.212, -1.541, 9.264], [-14.416, -1.541, 9.264], [-1.602, 1.541, 9.264], [-4.805, 1.541, 9.264], [-8.009, 1.541, 9.264], [-11.212, -1.541, 7.215], [-14.416, -1.541, 7.215], [-1.602, 1.541, 7.215], [-4.805, 1.541, 7.215], [-8.009, 1.541, 7.215], [-11.212, 1.541, 7.215], [-14.416, 1.541, 7.215], [-1.602, 4.624, 7.215], [-4.805, 4.624, 7.215], [-8.009, -1.541, 7.215], [-9.61, 0.0, 7.0], [-12.814, 0.0, 7.0], [0.0, 3.082, 7.0], [-3.204, 3.082, 7.0], [-6.407, 3.082, 7.0], [-9.61, 3.082, 7.0], [-12.814, 3.082, 7.0], [0.0, 0.0, 7.0], [-3.204, 0.0, 7.0], [-6.407, 0.0, 7.0]]}, "structure_after_dft": {"cell_A": [[0.0, 6.165, 0.0], [-16.017, -3.083, 0.0], [0.0, 0.0, 24.905]], "symbols": ["As", "As", "As", "As", "As", "As", "As", "As", "As", "As", "As", "As", "As", "As", "As", "As", "As", "As", "Ta", "Ta", "Ta", "Ta", "Ta", "Ta", "Ta", "Ta", "Ta", "Ta", "C", "C", "C", "C", "C", "C", "C", "C", "C", "C", "Ta", "Ta", "Ta", "Ta", "Ta", "Ta", "Ta", "Ta", "Ta", "Ta", "C", "C", "C", "C", "C", "C", "C", "C", "C", "C", "Ta", "Ta", "Ta", "Ta", "Ta", "Ta", "Ta", "Ta", "Ta", "Ta", "C", "C", "C", "C", "C", "C", "C", "C", "C", "C", "Ta", "Ta", "Ta", "Ta", "Ta", "Ta", "Ta", "Ta", "Ta", "Ta", "C", "C", "C", "C", "C", "C", "C", "C", "C", "C"], "positions_A": [[-29.786, 3.103, 16.522], [-28.031, 4.15, 17.882], [-26.241, 3.113, 16.521], [-24.506, 4.143, 17.891], [-28.207, 6.195, 16.522], [-26.417, 7.233, 17.881], [-22.728, 3.116, 16.531], [-20.982, 4.124, 17.893], [-24.66, 6.186, 16.523], [-22.83, 7.239, 17.895], [-19.215, 3.132, 16.516], [-17.448, 4.125, 17.892], [-21.09, 6.167, 16.5], [-19.213, 7.233, 17.828], [-15.702, 3.116, 16.53], [-13.925, 4.143, 17.89], [-17.336, 6.167, 16.499], [-15.597, 7.239, 17.894], [0.015, 0.002, 13.686], [-3.203, 0.005, 13.683], [-6.421, 0.001, 13.686], [-9.644, 0.0, 13.683], [-12.856, -0.002, 13.671], [-0.032, 3.078, 13.654], [-3.204, 3.078, 13.627], [-6.376, 3.078, 13.653], [-9.568, 3.08, 13.671], [-12.78, 3.083, 13.683], [-14.42, -1.546, 13.779], [-1.608, 1.535, 13.773], [-4.8, 1.535, 13.773], [-8.004, 1.537, 13.78], [-11.214, 1.538, 13.781], [-14.422, 1.541, 13.782], [-1.608, 4.627, 13.779], [-4.799, 4.627, 13.779], [-8.001, -1.542, 13.782], [-11.21, -1.544, 13.781], [-14.416, 1.541, 11.484], [-1.602, 4.624, 11.484], [-4.805, 4.624, 11.484], [-8.009, -1.541, 11.484], [-11.212, -1.541, 11.484], [-14.416, -1.541, 11.484], [-1.602, 1.541, 11.484], [-4.805, 1.541, 11.484], [-8.009, 1.541, 11.484], [-11.212, 1.541, 11.484], [-12.814, 3.082, 11.581], [0.0, 0.0, 11.581], [-3.204, 0.0, 11.581], [-6.407, 0.0, 11.581], [-9.61, 0.0, 11.581], [-12.814, 0.0, 11.581], [0.0, 3.082, 11.581], [-3.204, 3.082, 11.581], [-6.407, 3.082, 11.581], [-9.61, 3.082, 11.581], [-12.814, 0.0, 9.39], [0.0, 3.082, 9.39], [-3.204, 3.082, 9.39], [-6.407, 3.082, 9.39], [-9.61, 3.082, 9.39], [-12.814, 3.082, 9.39], [0.0, 0.0, 9.39], [-3.204, 0.0, 9.39], [-6.407, 0.0, 9.39], [-9.61, 0.0, 9.39], [-11.212, 1.541, 9.254], [-14.416, 1.541, 9.254], [-1.602, 4.624, 9.254], [-4.805, 4.624, 9.254], [-8.009, -1.541, 9.254], [-11.212, -1.541, 9.254], [-14.416, -1.541, 9.254], [-1.602, 1.541, 9.254], [-4.805, 1.541, 9.254], [-8.009, 1.541, 9.254], [-11.212, -1.541, 7.212], [-14.416, -1.541, 7.212], [-1.602, 1.541, 7.212], [-4.805, 1.541, 7.212], [-8.009, 1.541, 7.212], [-11.212, 1.541, 7.212], [-14.416, 1.541, 7.212], [-1.602, 4.624, 7.212], [-4.805, 4.624, 7.212], [-8.009, -1.541, 7.212], [-9.61, 0.0, 7.025], [-12.814, 0.0, 7.025], [0.0, 3.082, 7.025], [-3.204, 3.082, 7.025], [-6.407, 3.082, 7.025], [-9.61, 3.082, 7.025], [-12.814, 3.082, 7.025], [0.0, 0.0, 7.025], [-3.204, 0.0, 7.025], [-6.407, 0.0, 7.025]]}}, {"contact_thickness": "5 planes", "contact_strains": [0.0172, -0.0212], "area_A2": 98.75, "weight": 0.5, "values": {"electron_barrier_eV": 0.272, "hole_barrier_eV": 1.832, "work_function_of_slab_underside_eV": 3.621, "vacuum_level_change_on_adding_sheet_eV": 0.275, "rigid_work_of_separation_J_per_m2": 1.023, "spacing_between_outer_planes_A": 2.731}, "largest_force_eV_per_A": 0.028, "structure_from_learned_potential": {"cell_A": [[0.0, 6.165, 0.0], [-16.017, -3.083, 0.0], [0.0, 0.0, 27.135]], "symbols": ["As", "As", "As", "As", "As", "As", "As", "As", "As", "As", "As", "As", "As", "As", "As", "As", "As", "As", "Ta", "Ta", "Ta", "Ta", "Ta", "Ta", "Ta", "Ta", "Ta", "Ta", "C", "C", "C", "C", "C", "C", "C", "C", "C", "C", "Ta", "Ta", "Ta", "Ta", "Ta", "Ta", "Ta", "Ta", "Ta", "Ta", "C", "C", "C", "C", "C", "C", "C", "C", "C", "C", "Ta", "Ta", "Ta", "Ta", "Ta", "Ta", "Ta", "Ta", "Ta", "Ta", "C", "C", "C", "C", "C", "C", "C", "C", "C", "C", "Ta", "Ta", "Ta", "Ta", "Ta", "Ta", "Ta", "Ta", "Ta", "Ta", "C", "C", "C", "C", "C", "C", "C", "C", "C", "C", "Ta", "Ta", "Ta", "Ta", "Ta", "Ta", "Ta", "Ta", "Ta", "Ta", "C", "C", "C", "C", "C", "C", "C", "C", "C", "C"], "positions_A": [[-16.341, 0.052, 18.738], [-14.585, 1.071, 20.09], [-12.814, 0.102, 18.674], [-11.048, 1.073, 20.091], [-14.877, 3.106, 18.687], [-12.813, 4.095, 19.798], [-9.29, 0.051, 18.74], [-7.556, 1.11, 20.122], [-10.747, 3.105, 18.686], [-9.064, 4.198, 20.128], [-5.828, 0.058, 18.754], [-4.08, 1.121, 20.135], [-7.26, 3.141, 18.757], [-5.537, 4.202, 20.135], [-2.351, 0.059, 18.76], [-0.551, 1.118, 20.128], [-3.786, 3.142, 18.754], [-2.06, 4.19, 20.122], [0.065, -0.009, 15.911], [-3.14, -0.004, 15.919], [-6.356, -0.003, 15.929], [-9.572, -0.003, 15.929], [-12.813, 0.009, 15.927], [-0.038, 3.079, 15.929], [-3.254, 3.08, 15.928], [-6.47, 3.079, 15.918], [-9.676, 3.075, 15.91], [-12.814, 3.082, 15.846], [-14.402, -1.539, 16.054], [-1.587, 1.536, 16.069], [-4.802, 1.537, 16.077], [-8.017, 1.537, 16.073], [-11.222, 1.535, 16.054], [-14.407, 1.534, 16.054], [-1.594, 4.619, 16.073], [-4.809, 4.62, 16.077], [-8.024, -1.545, 16.069], [-11.226, -1.539, 16.055], [-14.416, 1.541, 13.744], [-1.602, 4.624, 13.744], [-4.805, 4.624, 13.744], [-8.009, -1.541, 13.744], [-11.212, -1.541, 13.744], [-14.416, -1.541, 13.744], [-1.602, 1.541, 13.744], [-4.805, 1.541, 13.744], [-8.009, 1.541, 13.744], [-11.212, 1.541, 13.744], [-12.814, 3.082, 13.799], [0.0, 0.0, 13.799], [-3.204, 0.0, 13.799], [-6.407, 0.0, 13.799], [-9.61, 0.0, 13.799], [-12.814, 0.0, 13.799], [0.0, 3.082, 13.799], [-3.204, 3.082, 13.799], [-6.407, 3.082, 13.799], [-9.61, 3.082, 13.799], [-12.814, 0.0, 11.546], [0.0, 3.082, 11.546], [-3.204, 3.082, 11.546], [-6.407, 3.082, 11.546], [-9.61, 3.082, 11.546], [-12.814, 3.082, 11.546], [0.0, 0.0, 11.546], [-3.204, 0.0, 11.546], [-6.407, 0.0, 11.546], [-9.61, 0.0, 11.546], [-11.212, 1.541, 11.546], [-14.416, 1.541, 11.546], [-1.602, 4.624, 11.546], [-4.805, 4.624, 11.546], [-8.009, -1.541, 11.546], [-11.212, -1.541, 11.546], [-14.416, -1.541, 11.546], [-1.602, 1.541, 11.546], [-4.805, 1.541, 11.546], [-8.009, 1.541, 11.546], [-11.212, -1.541, 9.368], [-14.416, -1.541, 9.368], [-1.602, 1.541, 9.368], [-4.805, 1.541, 9.368], [-8.009, 1.541, 9.368], [-11.212, 1.541, 9.368], [-14.416, 1.541, 9.368], [-1.602, 4.624, 9.368], [-4.805, 4.624, 9.368], [-8.009, -1.541, 9.368], [-9.61, 0.0, 9.284], [-12.814, 0.0, 9.284], [0.0, 3.082, 9.284], [-3.204, 3.082, 9.284], [-6.407, 3.082, 9.284], [-9.61, 3.082, 9.284], [-12.814, 3.082, 9.284], [0.0, 0.0, 9.284], [-3.204, 0.0, 9.284], [-6.407, 0.0, 9.284], [-9.61, 3.082, 7.22], [-12.814, 3.082, 7.22], [0.0, 0.0, 7.22], [-3.204, 0.0, 7.22], [-6.407, 0.0, 7.22], [-9.61, 0.0, 7.22], [-12.814, 0.0, 7.22], [0.0, 3.082, 7.22], [-3.204, 3.082, 7.22], [-6.407, 3.082, 7.22], [-8.009, -1.541, 7.0], [-11.212, -1.541, 7.0], [-14.416, -1.541, 7.0], [-1.602, 1.541, 7.0], [-4.805, 1.541, 7.0], [-8.009, 1.541, 7.0], [-11.212, 1.541, 7.0], [-14.416, 1.541, 7.0], [-1.602, 4.624, 7.0], [-4.805, 4.624, 7.0]]}, "structure_after_dft": {"cell_A": [[0.0, 6.165, 0.0], [-16.017, -3.083, 0.0], [0.0, 0.0, 27.135]], "symbols": ["As", "As", "As", "As", "As", "As", "As", "As", "As", "As", "As", "As", "As", "As", "As", "As", "As", "As", "Ta", "Ta", "Ta", "Ta", "Ta", "Ta", "Ta", "Ta", "Ta", "Ta", "C", "C", "C", "C", "C", "C", "C", "C", "C", "C", "Ta", "Ta", "Ta", "Ta", "Ta", "Ta", "Ta", "Ta", "Ta", "Ta", "C", "C", "C", "C", "C", "C", "C", "C", "C", "C", "Ta", "Ta", "Ta", "Ta", "Ta", "Ta", "Ta", "Ta", "Ta", "Ta", "C", "C", "C", "C", "C", "C", "C", "C", "C", "C", "Ta", "Ta", "Ta", "Ta", "Ta", "Ta", "Ta", "Ta", "Ta", "Ta", "C", "C", "C", "C", "C", "C", "C", "C", "C", "C", "Ta", "Ta", "Ta", "Ta", "Ta", "Ta", "Ta", "Ta", "Ta", "Ta", "C", "C", "C", "C", "C", "C", "C", "C", "C", "C"], "positions_A": [[-16.324, 0.018, 18.737], [-14.576, 1.019, 20.1], [-12.81, 0.049, 18.704], [-11.043, 1.02, 20.1], [-14.756, 3.058, 18.696], [-12.808, 4.105, 19.936], [-9.296, 0.018, 18.736], [-7.529, 1.052, 20.103], [-10.862, 3.06, 18.697], [-9.146, 4.149, 20.104], [-5.8, 0.021, 18.73], [-4.024, 1.067, 20.095], [-7.324, 3.096, 18.74], [-5.578, 4.149, 20.096], [-2.278, 0.012, 18.74], [-0.455, 1.066, 20.104], [-3.802, 3.104, 18.73], [-2.073, 4.133, 20.104], [0.054, -0.004, 15.92], [-3.136, -0.001, 15.938], [-6.354, -0.0, 15.949], [-9.585, -0.002, 15.95], [-12.814, 0.008, 15.943], [-0.026, 3.081, 15.95], [-3.256, 3.083, 15.95], [-6.474, 3.081, 15.939], [-9.665, 3.078, 15.92], [-12.814, 3.087, 15.877], [-14.405, -1.542, 16.054], [-1.59, 1.537, 16.056], [-4.803, 1.537, 16.054], [-8.017, 1.536, 16.048], [-11.222, 1.538, 16.039], [-14.406, 1.538, 16.04], [-1.594, 4.618, 16.047], [-4.808, 4.619, 16.053], [-8.02, -1.546, 16.055], [-11.223, -1.542, 16.055], [-14.416, 1.541, 13.797], [-1.602, 4.624, 13.797], [-4.805, 4.624, 13.797], [-8.009, -1.541, 13.797], [-11.212, -1.541, 13.797], [-14.416, -1.541, 13.797], [-1.602, 1.541, 13.797], [-4.805, 1.541, 13.797], [-8.009, 1.541, 13.797], [-11.212, 1.541, 13.797], [-12.814, 3.082, 13.779], [0.0, 0.0, 13.779], [-3.204, 0.0, 13.779], [-6.407, 0.0, 13.779], [-9.61, 0.0, 13.779], [-12.814, 0.0, 13.779], [0.0, 3.082, 13.779], [-3.204, 3.082, 13.779], [-6.407, 3.082, 13.779], [-9.61, 3.082, 13.779], [-12.814, 0.0, 11.543], [0.0, 3.082, 11.543], [-3.204, 3.082, 11.543], [-6.407, 3.082, 11.543], [-9.61, 3.082, 11.543], [-12.814, 3.082, 11.543], [0.0, 0.0, 11.543], [-3.204, 0.0, 11.543], [-6.407, 0.0, 11.543], [-9.61, 0.0, 11.543], [-11.212, 1.541, 11.56], [-14.416, 1.541, 11.56], [-1.602, 4.624, 11.56], [-4.805, 4.624, 11.56], [-8.009, -1.541, 11.56], [-11.212, -1.541, 11.56], [-14.416, -1.541, 11.56], [-1.602, 1.541, 11.56], [-4.805, 1.541, 11.56], [-8.009, 1.541, 11.56], [-11.212, -1.541, 9.338], [-14.416, -1.541, 9.338], [-1.602, 1.541, 9.338], [-4.805, 1.541, 9.338], [-8.009, 1.541, 9.338], [-11.212, 1.541, 9.338], [-14.416, 1.541, 9.338], [-1.602, 4.624, 9.338], [-4.805, 4.624, 9.338], [-8.009, -1.541, 9.338], [-9.61, 0.0, 9.316], [-12.814, 0.0, 9.316], [0.0, 3.082, 9.316], [-3.204, 3.082, 9.316], [-6.407, 3.082, 9.316], [-9.61, 3.082, 9.316], [-12.814, 3.082, 9.316], [0.0, 0.0, 9.316], [-3.204, 0.0, 9.316], [-6.407, 0.0, 9.316], [-9.61, 3.082, 7.222], [-12.814, 3.082, 7.222], [0.0, 0.0, 7.222], [-3.204, 0.0, 7.222], [-6.407, 0.0, 7.222], [-9.61, 0.0, 7.222], [-12.814, 0.0, 7.222], [0.0, 3.082, 7.222], [-3.204, 3.082, 7.222], [-6.407, 3.082, 7.222], [-8.009, -1.541, 7.025], [-11.212, -1.541, 7.025], [-14.416, -1.541, 7.025], [-1.602, 1.541, 7.025], [-4.805, 1.541, 7.025], [-8.009, 1.541, 7.025], [-11.212, 1.541, 7.025], [-14.416, 1.541, 7.025], [-1.602, 4.624, 7.025], [-4.805, 4.624, 7.025]]}}], "notes_on_the_results": {"notes": ["some of the sheet's atoms lie about a bond's length from the contact's, so mixed states may lie in its gap"]}, "run_times": ["starting structure from the learned potential PET-MAD, 2 runs (98 to 118 atoms): 88 to 104 s each on 16 vCPUs (AMD EPYC).", "r²SCAN+rVV10 relaxation in our DFT code, 2 runs (98 to 118 atoms): 150 to 395 s each on 60 vCPUs (AMD EPYC).", "r²SCAN+rVV10 single point in our DFT code, 2 runs (98 to 118 atoms): 128 to 156 s each on 60 vCPUs (AMD EPYC).", "r²SCAN+rVV10 single points on the whole and its two parts in our DFT code, 2 runs (98 to 118 atoms): 117 to 605 s each on 60 vCPUs (Intel Xeon).", "single point in r²SCAN+rVV10, in our DFT code, 2 runs (80 to 100 atoms): 144 to 403 s each on 16 vCPUs (AMD EPYC, Intel Xeon)."]}